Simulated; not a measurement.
{"formula": "Ba3Ag3In2", "space_group": "Cmcm", "property": "electric field gradients and quadrupole couplings", "method": {"name": "r²SCAN", "program": "dft", "known_error": "In our tests on 74 crystals, 83 quadrupole couplings of various elements lay typically 10% from the measured ones, and within 25% four times in five, though small ones can be far off."}, "notes": ["The gradients are for atoms at rest. Vzz is the tensor's principal value of largest size. A coupling is the size of eQVzz/h, for the isotope's tabulated quadrupole moment Q (Stone, IAEA, INDC(NDS)-0833, 2021). A site's number counts its element's sites in the structure's order.", "Spin–orbit coupling is left out, which can move the gradients at and beside In. In our tests it moved some heavy elements' by next to nothing, and Bi's in Bi₂Se₃ by over half."], "caution": "Some of these results are doubtful; see the notes after them.", "values": {"sites": {"Ba1": {"Vzz_1e21_V_per_m2": 6.7, "asymmetry": 0.63, "isotope": "137Ba", "quadrupole_coupling_size_MHz": 38.2, "highest_NQR_line_MHz": 20.3}, "Ba2": {"Vzz_1e21_V_per_m2": 5.68, "asymmetry": 0.5, "isotope": "137Ba", "quadrupole_coupling_size_MHz": 32.4, "highest_NQR_line_MHz": 16.9}, "Ag1": {"Vzz_1e21_V_per_m2": -11.5, "asymmetry": 0.53}, "Ag2": {"Vzz_1e21_V_per_m2": 7.83, "asymmetry": 0.38}, "In": {"Vzz_1e21_V_per_m2": -5.92, "asymmetry": 0.98, "isotope": "115In", "quadrupole_coupling_size_MHz": 111, "highest_NQR_line_MHz": 16.9}}}, "structure": {"cell": {"a": 5.055, "b": 12.371, "c": 16.407}, "sites": [["Ba", "4c", 0, 0.1152, 0.25], ["Ba", "8f", 0, 0.4091, 0.1036], ["Ag", "4c", 0, 0.8078, 0.25], ["Ag", "8f", 0, 0.1154, 0.0362], ["In", "8f", 0, 0.2951, 0.5917]], "relaxed_in": "r²SCAN", "starting_structure": "a calculated one from the Alexandria database"}, "ground_state": {"method": "r²SCAN", "program": "dft", "energy_above_hull_meV_per_atom": 73, "magnetic_order": "none"}, "notes_on_the_results": {"notes": ["By Löwdin's projections, In's p orbital along the axis of Vzz holds 0.86 electrons, and the two across it 0.76 each on average. These counts move charge from anions to cations, so they compare only between sites with like neighbours, and to about 0.03 electron. In our tests an imbalance of under 0.2 electron followed the gradient poorly.", "At Ba1, Ba2, Ag1 and Ag2, a coarser mesh of k-points may change the gradient by up to a quarter, or by 0.04 × 10²¹ V/m² where it is small.", "Where the asymmetry is near 1, Vzz's sign and axis say little."]}, "run_times": {"this_property": ["r²SCAN single point with electric field gradients, 2 runs (16 atoms): 28 s (160 k-points) and 40 s (480 k-points) on 16 vCPUs (Intel Xeon).", "r²SCAN single point (16 atoms, 160 k-points): 18 s on 16 vCPUs (AMD EPYC).", "Together these used 23 vCPU-minutes."]}}